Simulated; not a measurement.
{"formula": "Na2(HPO3F)2·5H2O", "space_group": "C2/c", "property": "spin–orbit splittings at the band edges", "method": {"name": "r²SCAN with spin–orbit coupling", "program": "dft", "known_error": "In our tests on 11 semiconductors with no atom heavier than tellurium, r²SCAN's split-off energies were typically 5% under the measured ones (in Carrier and Wei, arXiv:cond-mat/0403409), while its gaps are usually too narrow, and its spin splittings have had only one test against measurement (Sakano et al., arXiv:1205.3005)."}, "notes": ["The bands, and so the gap, were made self-consistent with spin–orbit coupling, with no atom moved.", "The crystal has an inversion, which with time reversal keeps every level twofold, so no band's spins are split.", "The remaining notes are on the crystal's structure and ground state.", "The gap in r²SCAN+rVV10 is typically 20 to 30% too narrow, by our tests."], "values": {"r²SCAN_gap_without_the_coupling_eV": 6.11, "r²SCAN_gap_with_the_coupling_eV": 6.11, "valence_top_at": "Γ", "conduction_bottom_at": "Γ", "valence_spin_splitting_meV": 0, "valence_spin_splitting_coefficient_α_eV_Å": 0, "conduction_spin_splitting_meV": 0, "conduction_spin_splitting_coefficient_α_eV_Å": 0}, "structure": {"cell": {"a": 19.17, "b": 5.166, "c": 12.349, "beta": 110.48}, "sites": [["Na", "8f", 0.02, 0.0876, 0.3802], ["H", "8f", 0.0406, 0.4448, 0.7584], ["H", "8f", 0.0836, 0.3738, 0.0152], ["H", "8f", 0.1133, 0.1293, 0.0884], ["H", "8f", 0.1531, 0.3955, 0.4374], ["H", "8f", 0.1568, 0.2666, 0.554], ["H", "8f", 0.2326, 0.51, 0.812], ["P", "8f", 0.164, 0.1607, 0.7842], ["O", "4e", 0, 0.435, 0.25], ["O", "8f", 0.0676, 0.2056, 0.0354], ["O", "8f", 0.0849, 0.112, 0.7695], ["O", "8f", 0.1233, 0.3469, 0.4835], ["O", "8f", 0.1831, 0.4522, 0.8171], ["O", "8f", 0.19, 0.0774, 0.6875], ["F", "8f", 0.2151, 0.0135, 0.895]], "relaxed_in": "r²SCAN+rVV10", "starting_structure": "a calculated one from the Materials Project"}, "ground_state": {"method": "r²SCAN+rVV10", "program": "dft", "energy_above_hull_meV_per_atom": 8, "magnetic_order": "none"}, "notes_on_the_results": {"notes": ["Without the coupling, neither edge is a threefold level that lies clear of the other bands, so no split-off energy is given."]}, "run_times": {"this_property": ["r²SCAN single point, 2 runs (58 atoms): 8 s (20 k-points) and 17 s (81 k-points) on 16 vCPUs (AMD EPYC).", "r²SCAN single point with band energies, 2 runs (58 atoms, 20 k-points): 11 s (bands at 5 k-points) and 24 s (bands at 61 k-points) on 16 vCPUs (AMD EPYC).", "r²SCAN+SOC single point with band energies (58 atoms, 20 k-points, with a search for the band edges over many further k-points): 47 s on 16 vCPUs (AMD EPYC).", "Together these used 29 vCPU-minutes."]}}